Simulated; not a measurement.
{"formula": "CaGa2O4", "space_group": "Ama2", "property": "relaxed structure and formation energy", "method": {"name": "r²SCAN", "program": "dft", "known_error": "On oxides and halides in our tests, it missed measured formation enthalpies by 0.07 eV per atom and volumes by 1% on average. Its competing phases and elements may have used any of our builds. Put on one zero, their energies agreed within 0.13 meV per atom in nine of ten, but about one magnetic run in fifty ended in another state."}, "notes": ["A learned potential took the relaxation's first steps, and DFT finished it. No distortion of lower symmetry was looked for, except any that an order of spins or orbitals brings, so the crystal may be unstable against one.", "The hull is built from a list of measured and predicted phases of these elements, in the same method. Most of those were relaxed by a learned potential and then loosely by DFT, which in a few left the potential's cell as it was.", "A label such as O1 counts that element's sites, in the structure's order.", "The formation energy is relative to fcc Ca, α-Ga and O₂ molecules.", "The gap in r²SCAN is typically 20 to 30% too narrow, by our tests."], "structure": {"cell": {"a": 8.401, "b": 8.631, "c": 5.279}, "sites": [["Ca", "4b", 0.25, 0.0184, 0], ["Ga", "8c", 0.0525, 0.1807, 0.4501], ["O", "4a", 0, 0, 0.2836], ["O", "4b", 0.25, 0.2362, 0.323], ["O", "8c", 0.0662, 0.1675, 0.7941]], "relaxed_in": "r²SCAN", "before_relaxation": {"source": "a calculated one from the Open Quantum Materials Database", "space_group": "Ama2", "cell": {"a": 8.337, "b": 8.623, "c": 5.272}, "sites": [["Ca", "4b", 0.25, 0.0146, 0], ["Ga", "8c", 0.0516, 0.1809, 0.4498], ["O", "4a", 0, 0, 0.2779], ["O", "4b", 0.25, 0.2399, 0.3173], ["O", "8c", 0.0682, 0.1652, 0.7948]]}}, "values": {"formation_energy_eV_per_atom": -2.406, "energy_above_hull_meV_per_atom": 53, "cohesive_energy_eV_per_atom": 5.14, "band_gap_eV": 3.25, "gap_is_direct": true, "least_direct_gap_eV": 3.25, "density_g_per_cm3": 4.23, "volume_Å3_per_atom": 13.67, "magnetic_order": "none", "dimensions_of_bonding": 3, "is_polar": true, "nearest_neighbours_Å": {"Ga–O": 1.82, "Ca–O": 2.28}, "neighbours": {"Ca": "6 O at 2.28 to 2.61 Å [2 more O at 3.29 Å]", "Ga": "4 O (1 at 1.82, 2 at 1.84 and 1 at 1.85 Å) [GaO₄ tetrahedron, angles 98 to 122°]", "O1": "2 Ga at 1.84 Å (123° apart) and 2 Ca at 2.58 Å", "O2": "2 Ga at 1.85 Å (127° apart) and 2 Ca at 2.54 and 2.61 Å", "O3": "2 Ga at 1.82 and 1.84 Å (112° apart) and 1 Ca at 2.28 Å"}, "shortest_distances_of_other_pairs_Å": {"Ga–Ga": 3.03, "Ca–Ga": 3.22}, "lowest_mixture_of_other_formulas": [{"formula": "Ca3Ga4O9", "space_group": "Cmm2", "share_of_atoms": 0.571, "formation_energy_eV_per_atom": -2.57, "structure_is_from": "the Materials Project"}, {"formula": "CaGa4O7", "space_group": "C2/c", "share_of_atoms": 0.429, "formation_energy_eV_per_atom": -2.306, "structure_is_from": "the Materials Project"}], "energy_above_that_mixture_meV_per_atom": 51}, "measured": ["Measured on CaGa2O4 (P21/c): volume 13.29 Å³/atom (diffraction)."], "notes_on_the_results": {"notes": ["Through its 6 O, Ca shares edges with 2 Ga, and corners with 4 Ca (Ca–O–Ca 109 to 159°) and 8 Ga. Through its 4 O, Ga shares an edge with 1 Ca, and corners with 4 Ca and 4 Ga (Ga–O–Ga 112 to 127°).", "The crystal lies 53 meV per atom above another structure of this formula, a measured one (COD 2002270) in space group Pna2_1. That structure has a formation energy of −2.459 eV per atom and 13.0 Å³ per atom, and is listed with 56 atoms in its primitive cell. On its own mesh of k-points, that structure's gap is 3.8 eV in r²SCAN.", "No moments survive from a start with parallel spins.", "The band gap is direct, at Γ."]}, "run_times": {"relaxation_and_ground_state": ["The learned potential PET-MAD, first guess at the structure, which DFT may not use (14 atoms): 10 s on 4 vCPUs (AMD EPYC).", "r²SCAN single point, 2 runs (14 atoms): 20 s (180 k-points) and 21 s (48 k-points, spin-polarised) on 4 vCPUs (AMD EPYC).", "r²SCAN relaxation (14 atoms, 48 k-points, 5 steps): 17 s on 4 vCPUs (AMD EPYC).", "r²SCAN single point with band energies, 2 runs (14 atoms, 48 k-points): 13 s (bands at 4 k-points) and 28 s (bands at 71 k-points) on 4 vCPUs (AMD EPYC).", "Together these used 7.3 vCPU-minutes."]}}